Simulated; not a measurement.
{"formula": "Fe8Co2Zn", "space_group": "C2/m", "property": "magnetocrystalline anisotropy and orbital moments", "method": {"name": "r²SCAN with spin–orbit coupling, in the projected form, by second variation, summed by tetrahedra, without the spins' canting", "program": "dft", "known_error": "On 20 ferromagnetic metals in our tests, given their measured structures and orders, it had the measured easy direction for 16 and the anisotropy constant within a factor of two for 10, but another order can reverse its sign. r²SCAN has no unique form for spins that can tilt. On 60 random magnets with small cells, in the DFT code but with smearing, older PAW data and coarser k-meshes, the spin–orbit part in its multicollinear form, which we trust less, differed from the projected form's by a median of 21%, and had the other sign for 6."}, "notes": ["The anisotropy field is 2K/M, the magnetic hardness is √(K/μ₀M²), and the bound on the energy product is for a coercivity as large as that field.", "The anisotropy is for 0 K, and includes the dipolar energy. We haven't tested the orbital moments against measurements.", "An element's sites are numbered as they come in the structure.", "The remaining notes are on the crystal's structure and ground state.", "r²SCAN puts the magnetic metals Cr, Fe and Co too low in energy beside many of their compounds, so one that has been made can seem unstable, most of all where that element is among its competing phases.", "r²SCAN can give a metal moments that are too large, or that the real one lacks, and can choose the wrong order."], "values": {"anisotropy_constant_MJ_per_m3": 0.1, "anisotropy_energy_meV_per_magnetic_atom": 0.0084, "easy_axis": "[−0.01 0 1]", "hard_axis": "b", "direction_is_clear_of_the_k_point_error": true, "anisotropy_field_T": 0.12, "magnetic_hardness_parameter": 0.16, "bound_on_the_energy_product_kJ_per_m3": 198, "spin_magnetisation_T": 2.26, "orbital_moments_μB": {"spins along [−0.01 0 1]": {"Fe1": 0.049, "Fe2": 0.049, "Fe3": 0.053, "Fe4": 0.053, "Co": 0.07, "Zn": -0.003}, "spins along [302]": {"Fe1": 0.051, "Fe2": 0.049, "Fe3": 0.054, "Fe4": 0.05, "Co": 0.071, "Zn": -0.002}}}, "structure": {"cell": {"a": 14.611, "b": 2.878, "c": 6.369, "beta": 105.68}, "sites": [["Fe", "4i", 0.0923, 0, 0.4519], ["Fe", "4i", 0.1823, 0, 0.9024], ["Fe", "4i", 0.3593, 0, 0.8176], ["Fe", "4i", 0.4543, 0, 0.2791], ["Co", "4i", 0.2725, 0, 0.3658], ["Zn", "2a", 0, 0, 0]], "relaxed_in": "r²SCAN", "starting_structure": "a calculated one from the Alexandria database"}, "ground_state": {"method": "r²SCAN", "program": "dft", "energy_above_hull_meV_per_atom": 46, "magnetic_order": "ferromagnetic"}, "notes_on_the_results": {"notes": ["Spin–orbit coupling is added to the collinear state by second variation. In r²SCAN the spin moments within atomic spheres are Fe1 2.80, Fe2 2.83, Fe3 2.84, Fe4 2.78, Co 1.98, Zn −0.09 μB. The magnetic atoms are taken to be those of Fe1, Fe2, Fe3, Fe4 and Co.", "The easiest direction is [−0.01 0 1]. Spins along [302] cost 0.0084 meV per magnetic atom more, and along b, the hardest, 0.0476. The barrier between the first two is K = 0.105 MJ/m³, to within about 0.013 from the k-points and how they are summed.", "In meV per magnetic atom, the energy along [302] less that along [−0.01 0 1] is made of +0.0083 from spin–orbit coupling in second variation with smearing, +0.0002 from removing the smearing and +0.0000 from the dipolar fields between the atoms (without a sample's shape). Half the change in each element's spin–orbit energy is Fe +0.0060, Co +0.0017, Zn +0.0002. That splits what two elements cause together equally between them, and would add up to the first part if second order were exact.", "Orbital moments are means over a site's atoms, projected on orthogonalised (Löwdin) atomic orbitals, in second variation, and positive where parallel to the atom's spin.", "The dipolar part is summed over the spin density of the run without spin–orbit coupling. It leaves out each atom's field on itself, taking an atom to be all the points that lie nearest to it. With touching spheres as the atoms, it would be −0.0001 meV per magnetic atom, in place of +0.0000.", "In its projected form, r²SCAN sees the spin density only along the direction that is being tested, so a tilt of the spins away from that direction has no exchange field. Symmetry lets the spins cant when they lie along some of these directions. The projected form leaves out the energy of that canting, which can exceed the whole anisotropy, and reverse its sign.", "The finest k-mesh has 3,240 points. The directions' energies are summed on it by tetrahedra, which have no smearing but converge more slowly with the k-mesh. The density, the spin and orbital moments and the elements' shares have a Gaussian smearing of 0.1 eV. The PAW data and the cutoff, of 561 eV, are the defaults of the DFT code."]}, "run_times": {"this_property": ["r²SCAN single point (11 atoms, 405 k-points, spin-polarised): 60 s on 8 vCPUs (Intel Xeon).", "NumPy and SciPy, dipolar sum over the spin density: 5 s on 8 vCPUs (Intel Xeon).", "r²SCAN single point with force-theorem magnetic anisotropy, continued from the converged state (11 atoms, 405 k-points, 3,240-point k-mesh for the non-self-consistent bands, spin-polarised): 16 min on 8 vCPUs (Intel Xeon).", "Together these used 2.2 vCPU-hours."]}}